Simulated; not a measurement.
{"formula": "Ti3PdC", "space_group": "Cmcm", "property": "Bader charges", "method": {"name": "r²SCAN, with Bader's analysis of the density", "program": "our DFT code", "known_error": "In our tests on over 100 crystals, our DFT code's and VASP's mean charges of an element differed by 0.01 e in the median, and by about 0.3 e at most, in perchlorates, where our DFT code's match a calculation with all the electrons."}, "notes": ["Sites are numbered by element in the order of the structure's list, and are given only where an element's atoms differ by 0.05 e or more.", "A Bader charge is not an oxidation state: in a salt it's usually smaller, and in an alloy it also counts how the atoms share the space.", "Our own script averages the atoms' charges, and gives any maximum of the density on a bond between two like atoms of a non-metal or metalloid to those atoms.", "Electrons between the atoms, as in an electride, count as an atom's unless the density has a maximum there."], "values": {"mean_charges_e": {"Ti": 1.35, "Pd": -1.88, "C": -2.16}, "charges_of_unlike_sites_e": {"Ti1": 1.21, "Ti2": 1.41}, "mean_basin_volumes_Å3": {"Ti": 10.8, "Pd": 24.8, "C": 13.5}}, "structure": {"cell": {"a": 3.05, "b": 11.146, "c": 8.324}, "sites": [["Ti", "4c", 0, 0.0493, 0.25], ["Ti", "8f", 0, 0.3773, 0.0557], ["Pd", "4c", 0, 0.7465, 0.25], ["C", "4a", 0, 0, 0]], "relaxed_in": "r²SCAN", "starting_structure": "a calculated one from the Alexandria database"}, "ground_state": {"method": "r²SCAN", "program": "our DFT code", "energy_above_hull_meV_per_atom": 13, "magnetic_order": "none"}, "run_times": {"this_property": ["Our DFT code, r²SCAN single point with Bader charges (10 atoms, 648 k-points): 33 s on 4 vCPUs (AMD EPYC)."]}}